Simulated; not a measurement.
{"formula": "Cu2P2O7", "space_group": "C2/m", "property": "thermal expansion", "method": {"name": "harmonic phonons by finite displacements in r²SCAN", "program": "Our DFT code for the forces and phonopy 4.13 for the interpolation, with our own scripts for the force constants and sums", "known_error": "In our tests of r²SCAN, 11 of 136 crystals with a measured structure had an imaginary mode, and in 7 crystals whose lowest mode was at 20i to 73i cm⁻¹, VASP's lay within 9 cm⁻¹ of it."}, "notes": ["Wavevectors q are in the reciprocal axes of the conventional cell.", "The remaining notes are on the crystal's structure and ground state.", "r²SCAN can choose the wrong magnetic order, or give one to a crystal that really has none."], "caution": "Some of these results are doubtful; see the notes after them.", "structure": {"cell": {"a": 6.947, "b": 8.122, "c": 4.576, "beta": 110.08}, "sites": [["Cu", "4g", 0, 0.3118, 0], ["P", "4i", 0.199, 0, 0.4085], ["O", "2c", 0, 0, 0.5], ["O", "4i", 0.3786, 0, 0.7223], ["O", "8j", 0.2018, 0.1551, 0.2275]], "relaxed_in": "r²SCAN", "starting_structure": "a calculated one from the Materials Project"}, "values": {"mean_linear_expansion_at_300_K_1e-6_per_K": null}, "ground_state": {"method": "r²SCAN", "program": "our DFT code", "energy_above_hull_meV_per_atom": 0, "magnetic_order": "antiferromagnetic"}, "notes_on_the_results": {"notes": ["No expansion was calculated, since the quasi-harmonic approximation needs every phonon to be real.", "There are imaginary modes at 3 of the 6 wavevectors that were calculated. The lowest calculated mode is 56i cm⁻¹ at q = (0, 0, 1/2). It has 55% of its kinetic energy on O and 42% on Cu. O moves furthest. So the crystal would distort at 0 K, unless zero-point motion prevents it. Heat can make such a structure stable, which harmonic phonons can't show.", "The remaining notes are on the crystal's structure and ground state.", "Without a U, the gap in r²SCAN of a compound with moments on an open d shell can be several times too narrow."]}, "run_times": {"this_property": ["Our DFT code, r²SCAN single point, 90 runs (spin-polarised): from 13 s (22 atoms, 96 k-points) to 59 s (44 atoms, 48 k-points) on 16 vCPUs, summing to 44 min.", "Our DFT code, PBEsol+U single point, 4 runs (22 atoms, spin-polarised): from 7 s to 8 s (both of those: 40 k-points) on 4 vCPUs (AMD EPYC), summing to 29 s.", "Our DFT code, PBEsol+U single point (22 atoms, 162 k-points, spin-polarised): 11 s on 16 vCPUs (AMD EPYC).", "Our DFT code, PBEsol+U search for the lowest filling of the orbitals, 2 runs (22 atoms, 12 k-points, spin-polarised, light settings): 5 to 11 s each on 4 vCPUs (AMD EPYC).", "Our DFT code, PBEsol+U relaxation (22 atoms, 40 k-points, spin-polarised, 6 steps): 10 s on 16 vCPUs (AMD EPYC).", "Our DFT code, PBEsol+U single point with band energies, 3 runs (22 atoms, 162 k-points, spin-polarised): from 14 s (bands at 40 k-points) to 23 s (bands at 110 k-points) on 16 vCPUs (AMD EPYC), summing to 52 s.", "Our DFT code, PBEsol+U DFPT permittivity and Born charges with their ground state (22 atoms, 60 k-points, 144-point k-mesh for the field's response in a reduced basis, spin-polarised): 6.3 min on 16 vCPUs (AMD EPYC).", "phonopy, phonon spectrum and thermal properties from given force constants (11 atoms): 6 s on 4 vCPUs (AMD EPYC).", "phonopy, phonon density of states from given force constants (11 atoms): 4 s on 4 vCPUs (AMD EPYC).", "Together these used 14 vCPU-hours."]}}